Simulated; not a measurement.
{"step": "CH3CH(CH3)OH* → CH3C(CH3)OH* + H*", "covered_by": "Br*, 6 in the cell, or 5.3 a nm²", "face": "Mo(110)", "about": "Part of a network of reactions for the thermal atomic layer deposition of Mo on itself. The slab was cut from the crystal at rev-vdW-DF2's lattice (a = 3.149 Å), and is 6.7 Å thick, with its lowest 50% of atoms held. In rev-vdW-DF2's tests of this slab with Cl, CO and an adatom, a finer k-mesh than the energies' moved an energy of adsorption by up to 0.03 eV (1.5%), a wider cell (where the site was the same) by 0.02 eV (0.8%), and more held layers by 0.02 eV (0.9%), where the percentages are of those energies' mean size. ", "method": "Plane-wave PAW DFT in our DFT code. rev-vdW-DF2 made the structures and vibrations, from starts that learned potentials proposed, and r²SCAN+rVV10, optB88-vdW and RPBE are single points on those structures. optB88-vdW is close kin to rev-vdW-DF2, so their agreement shows little. RPBE has no dispersion, so it binds large fragments too weakly, to the slab and to each other. A star marks what is adsorbed. Energies are electronic, with no zero-point energy unless they say so. PET-MAD ran with D3 dispersion. The slab is Mo64, with its lowest 32 atoms held, in a cell of 1.12 nm² by 25 Å, with a dipole correction. Its k-mesh is 2×2 shifted for structures and 3×3 for energies, which are extrapolated from a Gaussian smearing of 0.2 eV. Each energy had a search for lower electronic states. rev-vdW-DF2's also tested for a magnet, and the other methods have spin only where it found one. In a bond or a structure the slab's atoms are marked (s) and the layer's (l), and z is from the slab's highest atom under the layer alone. Atoms count as bonded within 1.22 times the sum of their covalent radii plus 0.1 Å, and hollows of different stacking aren't told apart. Wavenumbers are with the slab held still, so by the reduced mass the stretch of a bond to one of its atoms is too low, by up to about half where that atom is much the lighter. The layer is held still too, so the stretch of a heavy atom's bond to one of its light atoms can be several times too low. The layer's copies are spectators, and whatever the equation names is added to them. Every structure has that same count, which stay whole on the slab but are arranged anew, and its energy is taken against the layer alone, as its own search arranged it, which needn't be the lowest way. What is added can squeeze the spectators into the rest of a small cell, which can cost more than on a wide face at this coverage. Only a metal atom that is added, bare or in a complex, may bond to spectators, and not if one of its ligands is their like. Any other bond to one counts as another species, and so as another step. Whether such a layer would form, or last at a process's temperature, isn't tested here. Each reactant and product is at its lowest found, in a cell of its own with the whole layer.", "the_layer_alone_in_rev-vdW-DF2": {"copies_by_their_bonds": {"Br to 3 Mo": 6}}, "search": "The learned potential PET-MAD began 18 scans and 40 guesses with the bonds half made, tried tops in 112 further arrangements of the spectators, and refined the lowest. DFT tried 3 of its lowest paths, and a lower one may exist. Moves between sites, of the spectators too, are taken to be faster than the step.", "known_errors": ["Against 15 barriers of small molecules on Ru, Rh, Ir and NiAl, derived from measurements (three are those of functionals that match molecular beams, one of them RPBE), the mean absolute error was 0.41 eV (46% of the mean size) in rev-vdW-DF2, 0.50 (55%) in r²SCAN+rVV10, 0.35 (39%) in optB88-vdW and 0.16 (18%) in RPBE. On average rev-vdW-DF2 put the 7 from the gas 0.56 eV (77%) too low, the 5 splittings on the surface 0.29 eV (31%) too low and the 3 recombinations 0.28 eV (22%) too high. In rev-vdW-DF2, 29 differences between them of over 0.2 eV (0.87 on average) were 58% off, and 86% had the right sign. So rev-vdW-DF2 missed our pass mark (0.2 eV and 25%, with differences under 50% off and 85% right in sign). RPBE met it. Trends between faces are barely tested. No measured case had a halogen, a precursor or a large ligand, or was on Mo or a silicide.", "That check is of clean faces. Among spectators only two values were checked, water's binding among O on Ru and CO's barrier to burning among O on Rh (with 0.44 of a layer, against the measured 0.5), and the mean absolute error was 0.18 eV (20% of the mean size) in rev-vdW-DF2, 0.33 (37%) in r²SCAN+rVV10, 0.18 (21%) in optB88-vdW and 0.27 (30%) in RPBE. These are too few for a pass.", "A lower arrangement may exist. A fragment that is no step's reactant has seldom had such a start.", "Of 161 random states and tops on covered faces, a search twice as long from another seed found one lower by over 0.1 eV for 29 (18%), by 1.12 eV at most, and only a higher one for 25. It found one for 1 of the 2 that had none.", "In 14 random cases with no spin in the narrower cells, VASP's r²SCAN+rVV10 gave the saddles' heights over their two ends within 0.008 eV of this program's on average (1.0% of their mean size), and 0.04 eV at worst."], "outcome": "The top is a saddle that was converged on DFT's forces, with a negative curvature along its mode. DFT relaxations from its two sides gave the structures before and after it. Those could stop at 0.05 eV/Å, so either may be a shelf and no true minimum.", "top_above_the_reactants_eV": {"covered": {"rev-vdW-DF2": 1.31, "r²SCAN+rVV10": 1.33, "optB88-vdW": 1.45, "RPBE": 1.71, "range": "0.40 eV, 28% of their mean size (0.14 eV without RPBE)"}, "clean": {"rev-vdW-DF2": 0.88, "r²SCAN+rVV10": 0.92, "optB88-vdW": 0.95, "RPBE": 1.1}}, "top_above_the_free_molecule_eV": {"covered": {"rev-vdW-DF2": 0.55, "r²SCAN+rVV10": 0.41, "optB88-vdW": 0.56, "RPBE": 1.99, "range": "1.58 eV, 180% of their mean size (0.15 eV without RPBE)", "signs": "agree"}, "clean": {"rev-vdW-DF2": -0.15, "r²SCAN+rVV10": -0.27, "optB88-vdW": -0.13, "RPBE": 0.97}}, "rise_of_the_top_from_the_clean_face_eV": {"rev-vdW-DF2": 0.69, "r²SCAN+rVV10": 0.69, "optB88-vdW": 0.68, "RPBE": 1.02, "range": "0.34 eV, 44% of their mean size (0.01 eV without RPBE)", "signs": "agree"}, "rates": {"about": "By transition-state theory, at kT/h over the highest in free energy of the top and the two sides, with no tunnelling, diffusion or count of equivalent paths. Where two fragments meet, a constant is per site, and is to be multiplied by both coverages. The adsorbate's atoms vibrate harmonically on a rigid slab, with imaginary modes and those under 50 cm⁻¹ raised to that, which understates the entropy of what is loosely bound. They leave out the layer's own vibrations and the entropy of its arrangements. The products apart have no energy here, so no rise to them is counted.", "°C": [200, 300, 400], "forward": {"rev-vdW-DF2_zero_point_change_to_the_top_eV": -0.21, "rev-vdW-DF2_prefactor_over_the_top_at_300_°C_per_s": "2.7e+12", "log10_rate_constant_per_s": {"rev-vdW-DF2": [0.6, 2.7, 4.2], "r²SCAN+rVV10": [0.5, 2.6, 4.1], "optB88-vdW": [-0.8, 1.5, 3.2], "RPBE": [-3.6, -0.7, 1.3], "range": [4.2, 3.4, 2.9], "range_without_RPBE": [1.4, 1.2, 1.0]}}, "from_the_gas": {"about": "Of an ideal gas that is trapped at every collision, and then either leaves or takes this step, on 15 sites a nm². It assumes a free way to where the path begins, which may be a ready hole in the layer, so the real chance may be orders of magnitude lower.", "collisions_per_site_and_s_at_10_Pa": [10000.0, 9500.0, 8700.0], "log10_chance_per_collision_if_the_way_in_is_free": {"rev-vdW-DF2": [-9.4, -8.5, -7.8], "r²SCAN+rVV10": [-8.0, -7.3, -6.8], "optB88-vdW": [-9.5, -8.6, -7.9], "RPBE": [-24.8, -21.2, -18.6], "range": [16.8, 13.9, 11.8], "range_without_RPBE": [1.5, 1.3, 1.1]}}}, "in_rev-vdW-DF2": {"apart": {"CH3CH(CH3)OH*": "O to 1 Mo", "H*": "H to 3 Mo"}, "along_the_path": {"before": {"eV_against_the_top_on_the_structures_mesh": -1.3, "parting_C5–H6_Å": 1.1, "bonded": "O to 1 Mo"}, "top": {"eV_against_the_top_on_the_structures_mesh": 0.0, "parting_C5–H6_Å": 1.72, "bonded": "C to 1 Mo; H to 2 Mo; O to 1 Mo"}, "after": {"eV_against_the_top_on_the_structures_mesh": -0.28, "parting_C5–H6_Å": 2.37, "bonded": "C to 1 Mo; H to 3 Mo; O to 2 Mo"}}, "at_the_top": {"bonds_to_the_slab_Å": {"C5–Mo(s)": [2.44], "H6–Mo(s)": [1.84, 2.1], "O11–Mo(s)": [2.3]}, "own_bonds_Å": {"C1–C5": 1.5, "C5–C7": 1.5, "C5–O11": 1.43}, "bader_charge_e": -0.29, "bader_charges_e": {"C1": 0.03, "C5": 0.32, "C7": 0.01, "O11": -1.11}, "work_function_eV": {"the_layer_alone": 4.43, "with_it": 3.9}, "wavenumbers_cm-1": "776i 83 123 148 188 197 242 261 299 379 406 425 461 636 770 913 936 965 1044 1109 1155 1285 1346 1359 1408 1415 1424 1438 1556 2907 2912 2998 3018 3039 3064 3200", "to_the_nearest_spectators_Å": ["H12–Br(l) 2.21", "H3–Br(l) 2.71", "H10–Br(l) 2.74"], "structure_Å": "C1 0.00 0.00 3.40; H2 0.43 -0.52 4.28; H3 -0.60 -0.72 2.83; H4 -0.66 0.80 3.77; C5 1.13 0.58 2.60; H6 0.51 1.64 1.41; C7 1.94 1.59 3.37; H8 1.30 2.41 3.70; H9 2.37 1.10 4.27; H10 2.76 2.00 2.77; O11 1.95 -0.49 2.11; H12 2.92 -0.30 2.27; Mo(s) 1.27 0.52 0.16; Mo(s) 0.44 3.12 -0.09; Br(l) 5.11 -0.43 2.11; Br(l) -2.13 -2.82 2.08; Br(l) 4.68 3.85 2.09"}}, "notes": ["In RPBE the reactant lies above the free molecule at this structure, so barriers and rates from that state mean little there."], "run_times": ["a search for a fragment's layers with the learned potential PET-MAD (78 atoms): 1,186 s on 16 vCPUs (AMD EPYC).", "anneals by molecular dynamics, and relaxations with a learned potential, and not DFT (70 atoms): 137 s on one shared H100.", "relaxations with a learned potential, and not DFT (70 atoms): 1 s on one shared H100.", "rev-vdW-DF2 relaxation of a slab in our DFT code, 5 runs (70 atoms): 35 to 105 s each on 16 vCPUs (AMD EPYC).", "rev-vdW-DF2 single point on a slab in our DFT code, with a search for lower electronic states, 4 runs (70 to 82 atoms): 18 to 619 s each on 16 vCPUs (AMD EPYC, Intel Xeon).", "a search for a fragment's poses with the learned potential PET-MAD (76 atoms): 435 s on 16 vCPUs (AMD EPYC).", "a search for a step's saddles with the learned potential PET-MAD, 2 runs (76 to 82 atoms): 716 to 971 s each on 16 vCPUs (AMD EPYC).", "a search for a fragment's poses among spectators with the learned potential PET-MAD (82 atoms): 543 s on 16 vCPUs (AMD EPYC).", "rev-vdW-DF2 search for a saddle and its ends in our DFT code, with the learned potential PET-MAD choosing the steps (82 atoms): 862 s on 16 vCPUs (AMD EPYC).", "r²SCAN+rVV10 single point on a slab in our DFT code, with a search for lower electronic states, 2 runs (70 to 82 atoms): 139 to 417 s each on 16 vCPUs (AMD EPYC, Intel Xeon).", "optB88-vdW single point on a slab in our DFT code, with a search for lower electronic states, 2 runs (70 to 82 atoms): 65 to 132 s each on 16 vCPUs (Intel Xeon).", "RPBE single point on a slab in our DFT code, with a search for lower electronic states, 2 runs (70 to 82 atoms): 48 to 104 s each on 16 vCPUs (Intel Xeon).", "rev-vdW-DF2 force constants of an adsorbate by finite differences in our DFT code, 2 runs (82 atoms): 792 to 1,254 s each on 16 vCPUs (AMD EPYC, Intel Xeon)."]}